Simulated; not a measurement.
{"formula": "CaCO3", "space_group": "R-3c", "property": "relaxed structure and ground state", "method": {"name": "vdW-DF-cx", "program": "VASP 6.6.1", "in_general": "The crystal is relaxed with density functional theory in VASP, a plane-wave PAW code, using vdW-DF-cx, a nonlocal van der Waals functional, with spin. DFT starts from a learned potential's guess (PET-MAD or PET-OMat) where that lies near the starting structure, and from the starting structure too where the guess goes far. A few collinear magnetic orders are tried wherever a moment survives, and the relaxation keeps the starting symmetry unless such an order lowers it. All this is at 0 K, for perfectly ordered crystals, without zero-point energy, spin–orbit coupling or a Hubbard U. VASP gives the energies, forces and stresses, and our own optimiser moves the atoms and the cell, with the stress corrected for the finite cutoff."}, "values": {"volume_Å3_per_atom": 12.23, "density_g_per_cm3": 2.72, "formation_energy_eV_per_atom": -2.37, "band_gap_eV": 5.11, "least_direct_gap_eV": 5.17, "magnetic_order": "none"}, "structure": {"cell": {"a": 5.008, "c": 16.889}, "sites": [["Ca", "6b", 0, 0, 0], ["C", "6a", 0, 0, 0.25], ["O", "18e", 0.2586, 0, 0.25]], "relaxed_in": "vdW-DF-cx", "starting_structure": "a measured one from the Crystallography Open Database", "before_relaxation": {"space_group": "R-3c", "cell": {"a": 4.988, "c": 17.061}, "sites": [["Ca", "6b", 0, 0, 0], ["C", "6a", 0, 0, 0.25], ["O", "18e", 0.2567, 0, 0.25]]}}, "measured": ["Measured at 297 K: a = 4.988 Å and c = 17.061 Å (Markgraf and Reeder, American Mineralogist 70, 590, 1985; COD 9000965). The relaxed volume is 0.2% smaller. In the measured cell, the relaxed fractional coordinates put every atom within 0.01 Å of its measured place."], "notes_on_the_results": {"notes": ["Relaxed CaCO₃: space group R-3c, 10 atoms in the primitive cell, 12.23 Å³ per atom, 2.72 g/cm³", "Neighbours: Ca has 6 O at 2.35 Å [CaO₆ octahedron]. C has 3 O at 1.30 Å. O has 1 C at 1.30 Å and 2 Ca at 2.35 Å.", "Formation energy: −2.370 eV per atom, from fcc Ca (space group Fm-3m), graphite (space group P6_3/mmc) and O₂ molecules.", "Magnetism: no moments survive from a start with parallel spins.", "Band gap (vdW-DF-cx): 5.11 eV, indirect, from the zone-boundary point k = (0, 0.5, 1) to a point near k = (0, 0, 1.14). The least direct gap is 5.17 eV, at the zone-boundary point k = (0, 0.5, 1). Here k is in the reciprocal axes of the conventional cell."]}, "run_times": {"this_calculation": ["VASP, vdW-DF-cx single point, 2 runs (10 atoms): 24 s (50 k-points, spin-polarised, light settings) and 43 s (196 k-points) on 16 vCPUs.", "The learned potential PET-OMat, finite-difference Hessian to precondition DFT's relaxation (10 atoms): 9 s on 4 vCPUs (Intel Xeon).", "VASP, vdW-DF-cx relaxation (10 atoms, 50 k-points, 3 steps): 76 s on 16 vCPUs (AMD EPYC).", "VASP, vdW-DF-cx single point with band energies (10 atoms, 108 k-points, bands at 78 k-points): 71 s on 16 vCPUs (AMD EPYC).", "Together these used 58 vCPU-minutes."]}}